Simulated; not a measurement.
{"formula": "Hg3SiS2F6", "space_group": "P-3m1", "property": "band gap", "method": {"name": "HSE06, without phonons or spin–orbit coupling, but for the values that name the coupling", "program": "dft"}, "notes": ["The change that spin–orbit coupling makes to the gap is from HSE06 made self-consistent with it."], "caution": "The crystal's structure or ground state is in some doubt; see the notes after the results.", "values": {"band_gap_eV": 4.39, "gap_type": "indirect", "valence_top_at": "M", "conduction_bottom_at": "Γ", "least_direct_gap_eV": 4.8, "least_direct_gap_at": "Γ", "band_gap_with_spin_orbit_eV": 4.42, "least_direct_gap_with_spin_orbit_eV": 4.8}, "structure": {"cell": {"a": 7.291, "c": 4.421}, "sites": [["Hg", "3e", 0.5, 0, 0], ["Si", "1b", 0, 0, 0.5], ["S", "2d", "1/3", "2/3", 0.241], ["F", "6i", 0.1104, 0.8896, 0.282]], "relaxed_in": "r²SCAN+rVV10", "starting_structure": "a calculated one from the Materials Project"}, "ground_state": {"method": "r²SCAN+rVV10", "program": "dft", "energy_above_hull_meV_per_atom": 53, "band_gap_eV": 3.4, "band_gap_with_spin_orbit_eV": 3.38, "magnetic_order": "none"}, "notes_on_the_results": {"notes": ["The remaining notes are on the crystal's structure and ground state.", "The crystal lies 53 meV per atom above another structure of this formula, one from Alexandria in space group C2/m."], "on_the_method": {"known_error": "In our tests on crystals other than halides to which it gave 4 to 6 eV, HSE06 missed 14 measured band gaps by 0.4 eV on average, nearly always too narrow, and 28 edges of absorption by as much, either way."}}, "run_times": {"this_property": ["HSE06 single point with band energies, 2 runs (12 atoms, 36 k-points, bands at 2 k-points): 14 to 17 s each on 16 vCPUs (AMD EPYC).", "HSE06+SOC single point with band energies (12 atoms, 36 k-points, bands at 2 k-points): 2.1 min on 16 vCPUs (AMD EPYC).", "Together these used 41 vCPU-minutes."]}}